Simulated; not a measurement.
{"formula": "ScCu4Zn", "space_group": "F-43m", "property": "optical response and colour of a metal", "method": {"name": "r²SCAN", "program": "dft", "known_error": "In our tests on 21 metals, its reflectance near 633 nm missed the measured one by 4 percentage points in the median, but by 19 to 28 in copper, TiN and AuAl₂, and in an earlier test by 38 in VN."}, "notes": ["The spectrum is that of independent particles, without local fields or spin–orbit coupling. The free electrons' damping isn't calculated, but taken as 0.1 eV. The transitions between bands are smeared by 0.1 eV, and their lifetimes, which would smooth peaks and dips, are left out.", "A reflectance is a flat surface's at normal incidence, and the colour is that of its mirror reflection in daylight. They and ε are means over polarisations. The film is free-standing and has that mean ε, and the sunlight is AM1.5G. The sphere is far smaller than the wavelength, and a value for a range is a mean over photon energy.", "r²SCAN puts the filled d bands of Cu too high, so any transitions from them begin too low, in a true metal by some tenths of an eV.", "The lowest plasmon is taken as the first energy at which ε₁ rises through zero with an ε₂ under 2, or under 5 if that zero is sharp. The strongest peak of energy loss can lie far higher. Over 8 eV ε₁ often grazes zero, so the plasmon can be many eV wide, and another zero could have counted. Its energy hasn't been tested against measurement."], "structure": {"cell": {"a": 6.869}, "sites": [["Sc", "4a", 0, 0, 0], ["Cu", "16e", 0.6244, 0.6244, 0.6244], ["Zn", "4c", 0.25, 0.25, 0.25]], "relaxed_in": "r²SCAN", "starting_structure": "a calculated one from the Alexandria database"}, "values": {"unscreened_plasma_energy_of_free_electrons_eV": 4.67, "lowest_plasmon_eV": 12.54, "interband_onset_eV": null, "reflectance_percent": {"450 nm": 56, "550 nm": 64, "633 nm": 66, "650 nm": 68}, "permittivity_at_633_nm": {"ε1": -11, "ε2": 21}, "interband_ε2": {"0.5 eV": 61, "0.75 eV": 38, "1 eV": 36, "1.25 eV": 33, "1.5 eV": 40, "2 eV": 20, "3 eV": 11, "5 eV": 6.5}, "plasmonic_quality_−ε1/ε2_at_633_nm": 0.52, "colour_CIELAB": {"L*": 83, "a*": -1, "b*": 7, "C*": 7}, "sunlight_absorbed_by_an_opaque_piece_percent": 36, "daylight_through_a_10_nm_film_percent": 23, "absorption_of_a_small_sphere_in_water_um2_per_um3": {"400 to 700 nm": 17, "700 to 1350 nm": 3.8}, "mean_interband_ε2_from_800_to_2500_nm": 40}, "ground_state": {"method": "r²SCAN", "program": "dft", "energy_above_hull_meV_per_atom": 0, "magnetic_order": "none"}, "notes_on_the_results": {"notes": ["The mean ε₁ first rises through zero at 1.22 eV, but with an ε₂ of 35 that is too damped to count as a plasmon. The lowest zero that is sharp, or has little loss, is the plasmon at 12.54 eV.", "Up to 8 eV, the mean ε₂ of the transitions between bands has a local peak of 72 at 0.4 eV. It is already over 1 at 0.3 eV, the lowest energy that is looked at, so no onset is given. A clear window, in which it stays under 1 just above the plasmon, is looked for only where the plasmon lies under 5 eV.", "The absorption of a small sphere of it in water has no strong, clear peak between 0.5 and 5 eV, but rises to 80 μm² per μm³ by 5 eV. The sphere's plasmon needs ε₁ near −3.5 and a small ε₂."]}, "run_times": {"this_property": ["r²SCAN single point with independent-particle optics (6 atoms, 9×9×9 k-mesh, 81 bands, k·p interpolation between the k-points): 29 s on 4 vCPUs (AMD EPYC)."]}}